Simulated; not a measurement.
{"formula": "Rb2TeBr2Cl4", "space_group": "I4/m", "property": "relaxed structure and formation energy", "method": {"name": "r²SCAN+rVV10", "program": "dft"}, "notes": ["The values with spin–orbit coupling rest on a further run, with no atom moved. All the others leave it out.", "The hull is built from a list of measured and predicted phases of these elements, in the same method. Most of those were relaxed by a learned potential and then loosely by DFT, which in a few left the potential's cell as it was.", "The formation energy is relative to bcc Rb, trigonal Te, solid Br₂ and Cl₂ molecules.", "Our list of phases has no other structure of this formula, so none was compared.", "The gap of a halide in r²SCAN+rVV10 is typically 25 to 35% too narrow, by our tests."], "structure": {"cell": {"a": 7.242, "c": 10.604}, "sites": [["Rb", "4d", 0, 0.5, 0.25], ["Te", "2a", 0, 0, 0], ["Br", "4e", 0, 0, 0.2557], ["Cl", "8h", 0.2106, 0.2818, 0]], "relaxed_in": "r²SCAN+rVV10", "before_relaxation": {"source": "a calculated one, made by putting other elements into a structure from the Materials Project or the Crystallography Open Database and relaxing it with the learned potential PET-OMat", "space_group": "I4/m", "cell": {"a": 7.602, "c": 10.94}, "sites": [["Rb", "4d", 0, 0.5, 0.25], ["Te", "2a", 0, 0, 0], ["Br", "4e", 0, 0, 0.2505], ["Cl", "8h", 0.1823, 0.2847, 0]]}}, "values": {"formation_energy_eV_per_atom": -1.432, "energy_above_hull_meV_per_atom": 3, "cohesive_energy_eV_per_atom": 2.81, "band_gap_eV": 2.39, "gap_is_direct": false, "least_direct_gap_eV": 2.76, "density_g_per_cm3": 3.58, "volume_Å3_per_atom": 30.89, "magnetic_order": "none", "formation_energy_with_spin_orbit_eV_per_atom": -1.425, "band_gap_with_spin_orbit_eV": 2.29, "least_direct_gap_with_spin_orbit_eV": 2.66, "dimensions_of_bonding": 3, "is_polar": false, "nearest_neighbours_Å": {"Te–Cl": 2.55, "Te–Br": 2.71, "Rb–Cl": 3.44}, "neighbours": {"Rb": "8 Cl (4 at 3.44 and 4 at 3.95 Å) and 4 Br at 3.62 Å [RbCl₈Br₄ cuboctahedron]", "Te": "4 Cl at 2.55 Å and 2 Br at 2.71 Å [TeCl₄Br₂ octahedron]", "Br": "1 Te at 2.71 Å and 4 Rb at 3.62 Å", "Cl": "1 Te at 2.55 Å and 4 Rb (2 at 3.44 and 2 at 3.95 Å)"}, "lowest_mixture_of_other_formulas": [{"formula": "Rb2TeCl6", "space_group": "Fm-3m", "share_of_atoms": 0.667, "formation_energy_eV_per_atom": -1.558, "structure_is_from": "the Materials Project"}, {"formula": "Rb2TeBr6", "space_group": "I4/m", "share_of_atoms": 0.333, "formation_energy_eV_per_atom": -1.188, "structure_is_from": "the Materials Project"}], "energy_above_that_mixture_meV_per_atom": 3}, "notes_on_the_results": {"notes": ["DFT reaches this structure both by itself and after a learned potential has taken the relaxation's first steps. No distortion of lower symmetry was looked for, except any that an order of spins or orbitals brings, so the crystal may be unstable against one.", "The relaxed crystal is itself among the listed phases, one from OQMD.", "No moments survive from a start with parallel spins.", "The band gap is indirect, from the zone-boundary point k = (0, 0, 1) to the zone-boundary point k = (0.5, 0, 0.5). The least direct gap lies at the zone-boundary point k = (0.5, 0, 0.5). Here k is in the reciprocal axes of the conventional cell."], "on_the_method": {"known_error": "On compounds with a large volume per atom in our tests, it missed measured formation enthalpies by 0.06 eV per atom and volumes by 1.7% on average. Its competing phases and elements may have used any of our builds. Put on one zero, their energies agreed within 0.13 meV per atom in nine of ten, but about one magnetic run in fifty ended in another state."}}, "run_times": {"relaxation_and_ground_state": ["r²SCAN+rVV10 single point, 4 runs (9 atoms): from 10 s (3×3×3 k-mesh) to 18 s (5×5×5 k-mesh) on 4 vCPUs (Intel Xeon), summing to 56 s.", "r²SCAN+rVV10 relaxation, 2 runs (9 atoms, 3×3×3 k-mesh, 5 steps): 14 to 15 s each on 4 vCPUs (Intel Xeon).", "r²SCAN+rVV10 single point with band energies (9 atoms, 4×4×4 k-mesh, bands at 54 k-points): 5 s on 16 vCPUs (AMD EPYC).", "r²SCAN+rVV10 single point with band energies (9 atoms, 4×4×4 k-mesh, bands at 29 k-points): 15 s on 4 vCPUs (Intel Xeon).", "r²SCAN+rVV10+SOC single point with band energies (9 atoms, 3×3×3 k-mesh, bands at 9 k-points): 4 s on 16 vCPUs (AMD EPYC).", "Together these used 9.1 vCPU-minutes."]}}